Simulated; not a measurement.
{"formula": "Sr2IrIn3", "space_group": "P6_3/mmc", "property": "relaxed structure and formation energy", "method": {"name": "r²SCAN", "program": "dft", "known_error": "On alloys and other crystals with few anions or none in our tests, it missed measured formation enthalpies by 0.05 eV per atom and volumes by 1.5% on average. Its competing phases and elements may have used any of our builds. Put on one zero, their energies agreed within 0.13 meV per atom in nine of ten, but about one magnetic run in fifty ended in another state."}, "notes": ["A learned potential took the relaxation's first steps, and DFT finished it. No distortion of lower symmetry was looked for, except any that an order of spins or orbitals brings, so the crystal may be unstable against one.", "The values with spin–orbit coupling rest on a further run, with no atom moved. All the others leave it out.", "The hull is built from a list of measured and predicted phases of these elements, in the same method. Most of those were relaxed by a learned potential and then loosely by DFT, which in a few left the potential's cell as it was.", "In our tests the cohesive energies of 22 transition metals missed by 0.4 eV per atom on average, and a compound carries its elements' errors in proportion.", "The states at the Fermi level are averaged over about 0.1 eV.", "The formation energy is relative to fcc Sr (ferromagnetic in r²SCAN, unlike the real metal; the moments lower that metal by about 8 meV per Sr atom), fcc Ir and tetragonal In.", "Our list of phases has no other structure of this formula, so none was compared."], "values": {"formation_energy_eV_per_atom": -0.503, "energy_above_hull_meV_per_atom": 58, "cohesive_energy_eV_per_atom": 3.49, "band_gap_eV": 0.0, "states_at_fermi_level_per_eV_per_atom": 0.45, "unenhanced_sommerfeld_coefficient_mJ_per_K2_per_mol_of_atoms": 1.06, "density_g_per_cm3": 7.85, "volume_Å3_per_atom": 25.1, "magnetic_order": "none", "formation_energy_with_spin_orbit_eV_per_atom": -0.507, "band_gap_with_spin_orbit_eV": 0.0, "states_at_fermi_level_with_spin_orbit_per_eV_per_atom": 0.44, "dimensions_of_bonding": 3, "is_polar": false, "nearest_neighbours_Å": {"Ir–In": 2.89, "Sr–In": 3.37}, "neighbours": {"Sr": "9 In (3 at 3.37 and 6 at 3.56 Å), 3 Ir at 3.55 Å and 4 Sr (3 at 3.66 and 1 at 3.69 Å)", "Ir": "6 In at 2.89 Å and 6 Sr at 3.55 Å [icosahedron]", "In": "2 Ir at 2.89 Å, 4 In (2 at 2.93 and 2 at 3.16 Å) and 6 Sr (2 at 3.37 and 4 at 3.56 Å) [icosahedron]"}, "lowest_mixture_of_other_formulas": [{"formula": "SrIn2", "space_group": "P6_3/mmc", "share_of_atoms": 0.75, "formation_energy_eV_per_atom": -0.621, "structure_is_from": "the Materials Project"}, {"formula": "SrIr2", "space_group": "P4_132", "share_of_atoms": 0.25, "formation_energy_eV_per_atom": -0.379, "structure_is_from": "our own calculations"}], "energy_above_that_mixture_meV_per_atom": 58}, "structure": {"cell": {"a": 6.096, "c": 9.36}, "sites": [["Sr", "4f", "1/3", "2/3", 0.0527], ["Ir", "2a", 0, 0, 0], ["In", "6h", 0.8396, 0.6792, 0.25]], "relaxed_in": "r²SCAN", "before_relaxation": {"source": "a guess, made by putting other elements into a known structure and scaling its cell", "space_group": "P6_3/mmc", "cell": {"a": 6.108, "c": 9.847}, "sites": [["Sr", "4f", "1/3", "2/3", 0.0574], ["Ir", "2a", 0, 0, 0], ["In", "6h", 0.8343, 0.6686, 0.25]]}}, "notes_on_the_results": {"notes": ["No lower state came from starting with parallel or opposed spins."]}, "run_times": {"relaxation_and_ground_state": ["The learned potential PET-MAD, first guess at the structure, which DFT may not use (12 atoms): 16 s on 4 vCPUs (AMD EPYC).", "r²SCAN single point, 6 runs (12 atoms): from 10 s (144 k-points, light settings) to 20 s (144 k-points, spin-polarised, light settings) on 4 vCPUs (AMD EPYC), summing to 93 s.", "r²SCAN single point, 3 runs (24 atoms, 72 k-points, spin-polarised, light settings): 13 to 21 s each on 16 vCPUs (AMD EPYC), summing to 49 s.", "r²SCAN relaxation (12 atoms, 144 k-points, 5 steps): 10 s on 16 vCPUs (AMD EPYC).", "r²SCAN single point with band energies (12 atoms, 245 k-points, bands at 88 k-points): 14 s on 16 vCPUs (AMD EPYC).", "r²SCAN single point with density of states (12 atoms, 75 k-points, 600-point k-mesh for the density of states): 17 s on 4 vCPUs (AMD EPYC).", "r²SCAN+SOC single point with density of states (12 atoms, 75 k-points, 600-point k-mesh for the density of states): 27 s on 16 vCPUs (AMD EPYC).", "Together these used 35 vCPU-minutes."]}}